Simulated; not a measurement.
{"formula": "Tl2MnInO6", "space_group": "P1", "property": "magnetic ground state among collinear orders", "method": {"name": "r²SCAN", "program": "dft", "known_error": "On oxides and halides that come out as metals without a U in our tests, it told rightly whether a magnet has a net moment or is an antiferromagnet in 25 of 44, and gave moments to 32 of 38 that have no magnetic order. Its competing phases and elements may have used any of our builds. Put on one zero, their energies agreed within 0.13 meV per atom in nine of ten, but about one magnetic run in fifty ended in another state."}, "notes": ["The moments are spins alone, and a site's is that within a sphere whose radius is about 0.4 of its atom's shortest bond.", "The values with spin–orbit coupling rest on a further run, with no atom moved and the spins started along c. All the others leave it out.", "Plain r²SCAN's moments in the antiferromagnetic metals that we tested were about right where the measured ones are large, but 1 to 2 μB too high where those are about 2 μB or less. Plain r²SCAN also gives moments, small or large, to many metals that have no magnetic order.", "Without a U, r²SCAN can turn an insulating oxide or halide with moments into a metal."], "caution": "Some of these results are doubtful; see the notes after them.", "structure": {"cell": {"a": 5.444, "b": 5.528, "c": 5.618, "alpha": 61.73, "beta": 89.94, "gamma": 62.14}, "sites": [["Tl", "1a", 0, 0, 0], ["Tl", "1a", 0.4896, 0.0051, 0.5056], ["Mn", "1a", 0.2723, 0.4549, 0.8346], ["In", "1a", 0.7673, 0.4604, 0.3237], ["O", "1a", 0.0683, 0.3021, 0.1044], ["O", "1a", 0.1527, 0.31, 0.629], ["O", "1a", 0.392, 0.5464, 0.0928], ["O", "1a", 0.5181, 0.5528, 0.6165], ["O", "1a", 0.6463, 0.9481, 0.128], ["O", "1a", 0.8988, 0.9574, 0.6187]], "relaxed_in": "r²SCAN", "starting_structure": "a calculated one from the Alexandria database"}, "values": {"magnetic_order": "antiferromagnetic", "kind_of_order_is_decided_in_this_method": false, "net_moment_μB_per_formula_unit": 0.0, "site_moments_μB": {"Mn": [3.22, -3.22]}, "with_spin_orbit": {"sizes_of_spin_moments_μB": {"Mn": 3.22}}, "without_it_on_the_same_k_points": {"sizes_of_spin_moments_μB": {"Mn": 3.22}}, "list_of_orders": [{"order": "the ground state's order (spins opposed in none of the Mn–Mn pairs at 5.44 Å, all at 5.53 Å and all at 5.62 Å)", "energy_meV_per_magnetic_atom": -3.6}, {"order": "parallel spins", "energy_meV_per_magnetic_atom": 0}, {"order": "spins opposed in all of the Mn–Mn pairs at 5.44 Å, all at 5.53 Å and all at 5.62 Å", "energy_meV_per_magnetic_atom": 1.1}, {"order": "spins opposed in all of the Mn–Mn pairs at 5.44 Å, none at 5.53 Å and none at 5.62 Å", "energy_meV_per_magnetic_atom": 1.5}]}, "ground_state": {"method": "r²SCAN", "program": "dft", "energy_above_hull_meV_per_atom": 92}, "notes_on_the_results": {"notes": ["By their coarse meshes of k-points, the list's energies can be several meV off.", "The magnetic order is undecided, since the lowest states are too close to rank with confidence. One of them has a net moment of 4.0 μB per formula unit, and the values are for another. Spins are parallel out to 5.44 Å, and opposed in all of the Mn–Mn pairs at 5.53 Å and in all at 5.62 Å. The spins form alternating (011) layers, 4.5 Å apart.", "This is the lowest state found from eight collinear starts. The list's distances and energies, per Mn, are from rougher runs with fewer k-points, on the structure relaxed from parallel spins. With the full k-points, and relaxed only where that promised a gain, this state lies 2.9 meV per Mn below parallel spins. Relaxing this order promised next to no gain, so its structure is the one to which the parallel start relaxed. The list leaves out further states, from +2.2 up."]}}